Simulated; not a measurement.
{"formula": "AgAuTeS3", "space_group": "P2_1/m", "property": "relaxed structure and formation energy", "method": {"name": "r²SCAN", "program": "dft", "known_error": "On compounds other than oxides and halides in our tests, it missed measured formation enthalpies by 0.06 eV per atom and volumes by 1.6% on average. Its competing phases and elements may have used any of our builds. Put on one zero, their energies agreed within 0.13 meV per atom in nine of ten, but about one magnetic run in fifty ended in another state."}, "notes": ["A learned potential took the relaxation's first steps, and DFT finished it. No distortion of lower symmetry was looked for, except any that an order of spins or orbitals brings, so the crystal may be unstable against one.", "The values with spin–orbit coupling rest on a further run, with no atom moved. All the others leave it out.", "The hull is built from a list of measured and predicted phases of these elements, in the same method. Most of those were relaxed by a learned potential and then loosely by DFT, which in a few left the potential's cell as it was.", "In our tests the cohesive energies of 22 transition metals missed by 0.4 eV per atom on average, and a compound carries its elements' errors in proportion.", "A label such as S1 counts that element's sites, in the structure's order.", "The formation energy is relative to fcc Ag, fcc Au, trigonal Te and orthorhombic S₈.", "Our list of phases has no other structure of this formula, so none was compared.", "Its two gaps alone don't show whether spin–orbit coupling has inverted the bands.", "r²SCAN puts Cu's and Ag's filled d levels too high, so such a compound's gap is typically 0.6 to 1.1 eV too narrow, and can close."], "caution": "Some of these results are doubtful; see the notes after them.", "structure": {"cell": {"a": 4.466, "b": 7.578, "c": 8.287, "beta": 91.45}, "sites": [["Ag", "2e", 0.4898, 0.25, 0.6587], ["Au", "2a", 0, 0, 0], ["Te", "2e", 0.4426, 0.25, 0.3301], ["S", "2e", 0.2968, 0.25, 0.9411], ["S", "4f", 0.0979, 0.0067, 0.2849]], "relaxed_in": "r²SCAN", "before_relaxation": {"source": "a calculated one, made by putting other elements into a structure from the Materials Project or the Crystallography Open Database and relaxing it with the learned potential PET-OMat", "space_group": "P2_1/m", "cell": {"a": 4.554, "b": 7.648, "c": 8.345, "beta": 92.88}, "sites": [["Ag", "2e", 0.4817, 0.25, 0.6656], ["Au", "2a", 0, 0, 0], ["Te", "2e", 0.4584, 0.25, 0.3342], ["S", "2e", 0.2879, 0.25, 0.9415], ["S", "4f", 0.1142, 0.0081, 0.2828]]}}, "values": {"formation_energy_eV_per_atom": -0.077, "energy_above_hull_meV_per_atom": 18, "cohesive_energy_eV_per_atom": 2.98, "band_gap_eV": 0.0, "states_at_fermi_level_per_eV_per_atom": 0.012, "unenhanced_sommerfeld_coefficient_mJ_per_K2_per_mol_of_atoms": 0.03, "density_g_per_cm3": 6.26, "volume_Å3_per_atom": 23.36, "magnetic_order": "none", "formation_energy_with_spin_orbit_eV_per_atom": -0.081, "band_gap_with_spin_orbit_eV": 0.08, "dimensions_of_bonding": 3, "is_polar": false, "nearest_neighbours_Å": {"Au–S": 2.37, "Te–S": 2.43, "Ag–S": 2.51}, "neighbours": {"Ag": "5 S (1 at 2.51, 2 at 2.71 and 2 at 3.31 Å) and 1 Te at 2.73 Å [AgS₅Te octahedron, uneven bonds, angles 65 to 102°]", "Au": "4 S (2 at 2.37 and 2 at 2.39 Å) [AuS₄ square, angles 84 to 96°]", "Te": "2 S at 2.43 Å (99° apart) and 1 Ag at 2.73 Å", "S1": "2 Au at 2.37 Å and 1 Ag at 2.51 Å", "S2": "1 Au at 2.39 Å, 1 Te at 2.43 Å and 2 Ag at 2.71 and 3.31 Å"}, "shortest_distances_of_other_pairs_Å": {"Au–Au": 3.79}, "lowest_mixture_of_other_formulas": [{"formula": "Au3Te6S4", "space_group": "P-1", "share_of_atoms": 0.361, "formation_energy_eV_per_atom": -0.092, "structure_is_by_analogy": true}, {"formula": "AgAuS2", "space_group": "P2_1/c", "share_of_atoms": 0.333, "formation_energy_eV_per_atom": -0.124, "structure_is_by_analogy": true}, {"formula": "AgS2", "space_group": "Pa-3", "share_of_atoms": 0.25, "formation_energy_eV_per_atom": -0.08, "structure_is_by_analogy": true}, {"formula": "S", "share_of_atoms": 0.056}], "energy_above_that_mixture_meV_per_atom": 18}, "notes_on_the_results": {"notes": ["The states at the Fermi level are averaged over about 0.1 eV. The mesh of k-points doesn't resolve so few, so they and the Sommerfeld coefficient are only rough.", "Through its 5 S, Ag shares edges with 2 Ag and 2 Au, and corners with 2 Au. Through its 4 S, Au shares edges with 2 Ag, and corners with 2 Ag and 2 Au (Au–S–Au 106°). That count leaves out Te.", "No lower state came from starting with parallel spins.", "Any gap is under 0.05 eV, as the valence and conduction bands touch or nearly do."]}, "run_times": {"relaxation_and_ground_state": ["The learned potential PET-MAD, first guess at the structure, which DFT may not use (12 atoms): 17 s on 4 vCPUs (AMD EPYC).", "r²SCAN single point, 2 runs (12 atoms): 9 s (45 k-points, spin-polarised) and 10 s (128 k-points, light settings) on 4 vCPUs (AMD EPYC).", "r²SCAN single point, 3 runs (12 atoms): from 10 s (320 k-points) to 16 s (128 k-points, spin-polarised, light settings) on 16 vCPUs (AMD EPYC), summing to 37 s.", "r²SCAN relaxation, 2 runs (12 atoms): 11 s (144 k-points, 2 steps) and 18 s (72 k-points, 9 steps) on 16 vCPUs (AMD EPYC).", "r²SCAN single point with band energies, 2 runs (12 atoms, 168 k-points): 9 s (bands at 10 k-points) and 20 s (bands at 232 k-points) on 16 vCPUs (AMD EPYC).", "r²SCAN single point with density of states (12 atoms, 64 k-points, 512-point k-mesh for the density of states): 16 s on 16 vCPUs (AMD EPYC).", "r²SCAN+SOC single point with density of states (12 atoms, 64 k-points, 512-point k-mesh for the density of states): 2.7 min on 16 vCPUs (AMD EPYC).", "r²SCAN+SOC single point with band energies, 2 runs (12 atoms, 64 k-points): 19 s (bands at 14 k-points) and 21 s (with a search for the band edges over many further k-points) on 16 vCPUs (AMD EPYC).", "Together these used 86 vCPU-minutes."]}}